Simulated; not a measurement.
{"formula": "RbBS3", "space_group": "P2_1/c", "property": "point defect", "of": {"defect": "Br on S's site", "site": ["S", "4e", 0.0557, 0.6962, 0.8731]}, "method": {"name": "DD-RSH-CAM supercell at one k-point, with the atoms held where r²SCAN left them after a search in PBEsol, and corrected for its size", "program": "VASP 6.6.1, with our DFT code for the band gap and the permittivities, and pydefect 0.10.1 for the correction", "known_error": "Seventeen donors' levels were 0.19 eV from measured ones on average, but the six deeper than 0.1 eV were 0.4 off and the worst 1.7."}, "notes": ["Only the nearest neighbours are listed, so longer bonds may be left out.", "The remaining notes are on the crystal's structure and ground state.", "The gap in r²SCAN is typically 20 to 30% too narrow, by our tests."], "caution": "Some of these results are doubtful; see the notes after them.", "structure": {"cell": {"a": 7.128, "b": 11.925, "c": 5.83, "beta": 105.04}, "sites": [["Rb", "4e", 0.2412, 0.0802, 0.2976], ["B", "4e", 0.2084, 0.7317, 0.1839], ["S", "4e", 0.0557, 0.6962, 0.8731], ["S", "4e", 0.31, 0.5972, 0.348], ["S", "4e", 0.4337, 0.6772, 0.6689]], "relaxed_in": "r²SCAN", "starting_structure": "a measured one from the Crystallography Open Database"}, "values": {"host_band_gap_eV": 4.67, "stable_charges": null, "transition_levels": [{"charges": "+1/-1", "above_valence_band_eV": 2.26, "below_conduction_band_eV": 2.41}, {"charges": "-1/-3", "above_valence_band_eV": null, "below_conduction_band_eV": null}]}, "ground_state": {"method": "r²SCAN", "program": "our DFT code", "energy_above_hull_meV_per_atom": 0, "magnetic_order": "none"}, "notes_on_the_results": {"notes": ["Charges from +1 to −3 were calculated, in a supercell of 60 atoms whose images lie 10.3 Å apart. There, at one mean-value k-point, away from Γ, VASP relaxed 21 defect structures with PBEsol, and then, with r²SCAN, the best at each charge that the defect held. A relaxation stops, often at its first step in the second functional, once it is predicted to gain under 4 meV more in the first or 8 meV in the second, and that gain is counted. One that runs out of steps may have up to 50 meV left. The size correction (after Kumagai and Oba) uses a static permittivity of 5.9 to 9.0 by axis. Of three sites it is on the one that is lowest at a charge of +1, by 0.44 and 0.55 eV in PBEsol. Its other charges were started only there, and on another site its levels may differ.", "VASP then ran DD-RSH-CAM on five of the defect's structures and on the perfect cell, with the atoms held. Those are the states that were stable in r²SCAN or might become so, and the hybrid hasn't tested any other charge. The valence-band top is the perfect cell's highest level, moved by r²SCAN's step from its k-point to the true top, and the gap of 4.7 eV is DD-RSH-CAM's by our DFT code. DD-RSH-CAM's share of exact exchange falls from 100% at short range to 27% at long range, which is the inverse of the crystal's electronic permittivity, and is half way between at 0.4 Å.", "The study in r²SCAN has these doubts. At a charge of −3, but for the move of the conduction-band bottom to HSE06's, electrons are bound hardly more deeply than in the perfect crystal, if at all, and may lie on the host. So that charge isn't counted. Whether a charge more negative than −1 is stable isn't known, since that turns on an energy that this method can't give. The hybrid ran only on its structures, so a level beside a charge of −3 isn't settled here either.", "As the Fermi level rises through the gap, the defect's charge seems to go from +1 to −1, then −3. (+1/−1) lies 2.26 eV above the valence-band top and 2.41 eV below the conduction-band bottom. It takes more than one electron at once (negative U), and there the charge 0 lies 0.20 eV higher. (−1/−3) isn't settled, and came out 3.17 eV above the valence-band top and 1.50 eV below the conduction-band bottom. It takes more than one electron at once (negative U), and there the charge −2 lies 0.26 eV higher.", "Counting from the valence-band top, the study from r²SCAN's energies, in HSE06's gap of 3.5 eV, has (+1/−1) at 1.44 eV; (−1/−3) at 2.41 eV. That puts (+1/−1) 2.03 eV and (−1/−3) 1.06 eV below HSE06's conduction-band bottom. Not all of that study's levels are settled.", "At a charge of +1, it has 1 B at 2.08 Å, where S had 2 B at 1.90 to 1.94 Å (of which 1 B is now 3.06 Å away), and lies 0.5 Å off the site. At a charge of −1, it has 4 Rb at 3.25 to 3.43 Å, 2 B at 3.32 to 3.39 Å and 6 S at 3.50 to 3.87 Å, where S had 2 B at 1.90 to 1.94 Å, 4 S at 3.12 to 3.22 Å and 1 Rb at 3.39 Å, and lies 0.8 Å off the site, and 2 B atoms have moved 0.8 to 1.0 Å away from the defect's site. At a charge of −3, it has 4 Rb at 3.23 to 3.35 Å, 1 B at 3.36 Å and 5 S at 3.40 to 3.66 Å, where S had 2 B at 1.90 to 1.94 Å, 3 S at 3.12 to 3.22 Å and 1 Rb at 3.39 Å (of which 1 B is now 3.99 Å away), and lies 1.2 Å off the site, and 2 S atoms have moved 1.0 to 1.2 Å off their sites.", "At a charge of −2, DD-RSH-CAM leaves a force of 1.1 eV/Å, net of any in the perfect cell, on an atom of a localised state that misses being stable by 0.26 eV, so that state might gain up to some tenths of an eV by relaxing.", "At a charge of −3 at least one starting structure didn't settle, or rearranged the whole cell, and is left out."]}, "run_times": {"this_property": ["Our DFT code, r²SCAN DFPT permittivity and Born charges with their ground state (20 atoms, 40 k-points, further k-points of its own for the field's response): 20 s on 16 vCPUs (AMD EPYC).", "Our DFT code, RPA@r²SCAN dielectric matrix at one q-point with its ground state (20 atoms, 2 k-points, 1,997 empty bands, 150 eV screening cutoff): 2.2 min on 16 vCPUs (Intel Xeon).", "Our DFT code, DD-RSH-CAM single point (20 atoms, 24 k-points): 58 s on 32 vCPUs (AMD EPYC).", "Our DFT code, DD-RSH-CAM's screened stand-in single point with band energies (20 atoms, 24 k-points, bands at 4 k-points): 93 s on 32 vCPUs (Intel Xeon).", "Our DFT code, r²SCAN single point (20 atoms, 24 k-points): 10 s on 4 vCPUs (Intel Xeon).", "Our DFT code, HSE06 single point with band energies (20 atoms, 24 k-points, bands at 4 k-points): 93 s on 32 vCPUs (AMD EPYC).", "Our DFT code, r²SCAN single point with band energies (20 atoms, 40 k-points, bands at 4 k-points): 23 s on 4 vCPUs (AMD EPYC).", "Our DFT code, r²SCAN DFPT Γ-point phonons, permittivity and Born charges with their ground state (20 atoms, 40 k-points, further k-points of its own for the field's response): 43 s on 16 vCPUs (AMD EPYC).", "pydefect, finite-size charge corrections, 26 runs: 2 to 4 s each on 4 vCPUs, summing to 64 s.", "Its runs, timed or not, include those on the perfect crystal, and the semilocal search for the defect's structures."]}}